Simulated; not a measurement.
{"reaction": "MoCl4(NCMe)2 → MoCl4(NCMe) + MeCN", "what": "Loss of NCMe from bis(acetonitrile)tetrachloromolybdenum as a neutral molecule, in the gas", "ligands": {"NCMe": "acetonitrile"}, "about": "Each species is calculated as one uncharged molecule in vacuum, in its lowest form found, whatever its form in a real solid, liquid or vapour. Molecules are chosen to fill series, and some have never been made.", "series": ["Loss of L from MoCl4L2 as a neutral molecule, in the gas"], "method": {"program": "The DFT code, in Gaussian basis sets, with all electrons and scalar relativity (X2C).", "structures": "Shapes, conformers and spins were searched with the learned potential OrbMol-v2. The lowest few of each spin were then relaxed in PBE0-D3(BJ), which also gave the harmonic vibrations. That used x2c-TZVPPall on C and H, and the energies' basis on other atoms.", "energies": "Single points on those structures, each with a search for lower electronic states, in x2c-TZVPPall (quadruple zeta from K on) with added diffuse functions, and with no counterpoise correction. Open shells are unrestricted, and so is a singlet where that lowers it. Each species has the spin that is lowest in ωB97M-V, which is the main method. ωB97M(2) is a double hybrid. Its second-order term can fail badly for a partly filled d shell, above all in the first row.", "CCSD(T)": "On restricted Hartree–Fock orbitals, in x2c-TZVPPall, plus MP2's change on going to x2c-QZVPPall with added diffuse functions. Hf to Hg instead have cc-pwCVTZ-PP and cc-pwCVQZ-PP, with core potentials. The valence is correlated, with any shells just under it, and the rest is frozen. It isn't extrapolated to a complete basis.", "thermal_terms": "An ideal gas at 1 bar, of rigid rotors with PBE0-D3(BJ)'s unscaled harmonic vibrations. The entropy of modes under about 100 cm⁻¹ is damped by Grimme's formula. Only one conformer counts, so entropies and free energies of floppy molecules are rough. All the methods share these terms, and the spin–orbit shift.", "charges_and_bond_orders": "Intrinsic charges and spin populations come from the DFT code's own form of intrinsic atomic orbitals, and bond orders are Wiberg–Mayer indices in similar orbitals.", "spin_orbit_coupling": "Its shift is that of self-consistent two-component PBE0, in a triple-zeta basis with spin–orbit core potentials on heavy atoms. A light degenerate radical has its first-order lowering instead, and a free F, Cl or Br atom has its hydride's shift plus that lowering (an atom's from the DFT code's built-in PBE atom)."}, "check_against_measurements": "On 25 measured binding enthalpies of neutral ligands (mostly CO on transition metals, and amines and ethers on group 13), ωB97M-V is off by a mean of 13 kJ/mol (12%), and misses the marks that were set beforehand. Its changes between like molecules are 52% off, and 23 of the 27 clear ones have the right sign. The other methods' mean errors are PBE0-D3(BJ) 14% (a miss), r²SCAN-D4 17% (a miss), ωB97M(2) 27% (a miss), CCSD(T) 9.9% on 18. CCSD(T)'s leaves out 2 cases with a free Cu atom or opposed spins, withheld by a rule made after this check showed that such values can be far off.", "check_of_the_search": "Of 139 random reactions that were searched again, with 2.5 times the effort and other random starts, 0 of 263 species and 2 of 32 saddles came out over 4 kJ/mol lower. The largest fall in a barrier was 41 kJ/mol (13%). The reaction enthalpies moved by a mean of 0.1 kJ/mol (0.04%). That leaves out 1 whose repeat hadn't ended.", "products_less_reactants": {"enthalpy_at_298_K_kJ_per_mol": {"ωB97M-V": 46.8, "PBE0-D3(BJ)": 52.8, "r²SCAN-D4": 55.6, "ωB97M(2)": 51.7, "CCSD(T)": 48.9}, "agreement": "The 5 values agree on its sign. They span 9 kJ/mol, or 19% of ωB97M-V's.", "its_parts_kJ_per_mol": {"ωB97M-V electronic energy": 52.6, "spin–orbit shift": 0.0, "PBE0-D3(BJ) zero-point energy": -4.9, "heating to 298 K": -1.1}, "PBE0-D3(BJ)_entropy_at_298_K_J_per_mol_K": 156, "ωB97M-V_Gibbs_energy_at_1_bar_kJ_per_mol": {"298 K": 0, "500 K": -33, "700 K": -66}, "D3(BJ)_dispersion's_part_of_PBE0's_value_kJ_per_mol": 14.3}, "the_broken_bond_in_PBE0-D3(BJ)": {"ligand": "NCMe", "distances_Å": {"Mo–N": 2.105}, "bond_order": 0.46, "relaxed_force_constant_N_per_m": 145, "ligand's_intrinsic_charge_e": 0.21, "ligand's_Bader_charge_e": 0.07, "electronic_energy_to_part_the_unrelaxed_fragments_kJ_per_mol": 153, "their_relaxation_afterwards_kJ_per_mol": {"the rest": -94, "the ligand": -1}}, "ceilings_on_the_rate": {"method": "A rough ceiling, as no path was searched: the equilibrium constant, times the rate at which the two products would rejoin if every collision of hard spheres 5 Å across did so, and at most kT/h. A barrier to rejoining, a change of spin or the need to line up makes the real rate lower, perhaps by powers of ten. It's the forward rate alone, in the high-pressure limit, so a small molecule at a reactor's pressure can be far slower, and a surface far faster. The rates aren't checked against measurements, and an error of 10 kJ/mol changes one 8-fold at 300 °C. The methods share their entropies, whose error can be tenfold too, and isn't in the spread.", "200 °C": {"log10_of_the_rate_per_s": {"ωB97M-V": 13.0, "PBE0-D3(BJ)": 12.3, "r²SCAN-D4": 12.0, "ωB97M(2)": 12.5, "CCSD(T)": 12.8}, "spread_across_methods_in_powers_of_ten": 1.0, "at the cap that kT/h sets": ["ωB97M-V"]}, "300 °C": "In every method it's at the cap that kT/h sets, 10^13.1 per s, so the energies don't limit it.", "400 °C": "In every method it's at the cap that kT/h sets, 10^13.1 per s, so the energies don't limit it."}, "species": [{"species": "MoCl4(NCMe)2", "name": "bis(acetonitrile)tetrachloromolybdenum", "formula": "C4H6Cl4MoN2", "spin": "triplet", "⟨S²⟩_in_ωB97M-V": 2.012, "spins_tried": ["singlet", "triplet"], "electronic_energies_of_other_low_spins_over_this_one_kJ_per_mol": {"broken-symmetry singlet (a mixture of spins, with ⟨S²⟩ = 1.00 in ωB97M-V)": {"ωB97M-V": 31.8, "PBE0-D3(BJ)": 30.2, "r²SCAN-D4": 30.9, "ωB97M(2)": 29.2}}, "starts_relaxed": {"by the learned potential": 66, "by DFT, until clearly higher": 5}, "in_PBE0-D3(BJ)": {"bonds_to_the_centre": [{"ligand": "Cl", "count": 4, "distances_Å": {"Mo–Cl": 2.331}, "bond_order": 0.79, "relaxed_force_constant_N_per_m": 174, "ligand's_intrinsic_charge_e": -0.41}, {"ligand": "NCMe", "count": 2, "distances_Å": {"Mo–N": 2.105}, "bond_order": 0.46, "relaxed_force_constant_N_per_m": 145, "ligand's_intrinsic_charge_e": 0.21}], "angles_degrees": {"Cl–Mo–Cl": [90, 180], "Cl–Mo–N": [90], "N–Mo–N": [180]}, "centre's_charge_e": {"intrinsic": 1.22, "Bader": 2.09}, "centre's_intrinsic_spin_population": 1.7, "dipole_moment_D": 0.08, "highest_filled_level_eV": -6.38, "orbital_gap_eV": 2.9, "zero_point_energy_kJ_per_mol": 261.7, "entropy_at_298_K_J_per_mol_K": 558, "strongest_harmonic_infrared_bands_[cm⁻¹,km/mol]": [[120, 18], [365, 398], [446, 26], [1455, 51], [2433, 69]], "atoms_Å": "Mo 0.000 0.000 0.000; Cl -1.909 1.215 -0.559; Cl -1.332 -1.813 0.607; Cl 1.330 1.815 -0.608; Cl 1.911 -1.213 0.558; C 0.249 -1.620 -4.391; C 0.170 -1.125 -3.041; N 0.108 -0.733 -1.970; H -0.042 -2.670 -4.414; H 1.272 -1.520 -4.758; H -0.421 -1.045 -5.032; C -0.222 1.665 4.376; C -0.158 1.150 3.033; N -0.105 0.742 1.968; H 0.780 1.931 4.714; H -0.638 0.906 5.040; H -0.858 2.551 4.399"}}, {"species": "MoCl4(NCMe)", "name": "(acetonitrile)tetrachloromolybdenum", "formula": "C2H3Cl4MoN", "spin": "triplet", "⟨S²⟩_in_ωB97M-V": 2.012, "spins_tried": ["singlet", "triplet"], "electronic_energies_of_other_low_spins_over_this_one_kJ_per_mol": {"broken-symmetry singlet (a mixture of spins, with ⟨S²⟩ = 1.00 in ωB97M-V)": {"ωB97M-V": 32.7, "PBE0-D3(BJ)": 33.2, "r²SCAN-D4": 35.5, "ωB97M(2)": 31.8}}, "starts_relaxed": {"by the learned potential": 54, "by DFT, until clearly higher": 2}, "in_PBE0-D3(BJ)": {"bonds_to_the_centre": [{"ligand": "Cl", "count": 3, "distances_Å": {"Mo–Cl": 2.254}, "bond_order": 0.95, "relaxed_force_constant_N_per_m": 243, "ligand's_intrinsic_charge_e": -0.31}, {"ligand": "Cl", "count": 1, "distances_Å": {"Mo–Cl": 2.283}, "bond_order": 0.87, "relaxed_force_constant_N_per_m": 223, "ligand's_intrinsic_charge_e": -0.39}, {"ligand": "NCMe", "count": 1, "distances_Å": {"Mo–N": 2.187}, "bond_order": 0.35, "relaxed_force_constant_N_per_m": 101, "ligand's_intrinsic_charge_e": 0.17}], "angles_degrees": {"Cl–Mo–Cl": [95, 96, 119], "Cl–Mo–N": [84, 85, 180]}, "centre's_charge_e": {"intrinsic": 1.15, "Bader": 1.95}, "centre's_intrinsic_spin_population": 1.74, "dipole_moment_D": 9.29, "highest_filled_level_eV": -6.69, "orbital_gap_eV": 3.62, "zero_point_energy_kJ_per_mol": 137.7, "entropy_at_298_K_J_per_mol_K": 472, "strongest_harmonic_infrared_bands_[cm⁻¹,km/mol]": [[366, 44], [388, 66], [425, 121], [434, 74], [2427, 40]], "atoms_Å": "Mo 0.000 0.000 0.000; Cl -1.949 0.738 -0.859; Cl 1.914 0.401 -1.121; Cl 0.101 -0.533 2.188; Cl -0.239 -2.148 -0.735; C 0.486 4.491 1.539; C 0.342 3.134 1.074; N 0.227 2.058 0.705; H 1.412 4.916 1.151; H -0.358 5.088 1.193; H 0.513 4.504 2.629"}}, {"species": "MeCN", "name": "acetonitrile", "formula": "C2H3N", "smiles": "CC#N", "spin": "singlet"}], "run_times": ["search over shapes, conformers and spins, with the learned potential OrbMol-v2, 3 runs (6 to 17 atoms): 12 to 168 s each on 4 vCPUs (AMD EPYC).", "PBE0-D3(BJ) relaxations and vibrations, in the DFT code, 2 runs (11 to 17 atoms): 997 to 3,054 s each on 8 vCPUs (AMD EPYC).", "single points in four functionals, with PBE0's charges and bond orders, in the DFT code, 4 runs (11 to 17 atoms): 161 to 536 s each on 8 vCPUs (AMD EPYC).", "PBE0-D3(BJ) relaxations and vibrations, in the DFT code (6 atoms): 22 s on 4 vCPUs (AMD EPYC).", "single points in four functionals, with PBE0's charges and bond orders, in the DFT code (6 atoms): 14 s on 4 vCPUs (AMD EPYC).", "PBE0 single points without and with spin–orbit coupling, in the DFT code (17 atoms): 235 s on 8 vCPUs (AMD EPYC).", "CCSD(T) in a triple-zeta basis, and MP2 in a quadruple-zeta one, in the DFT code (17 atoms): 213 s on one H200.", "PBE0 single points without and with spin–orbit coupling, in the DFT code, 2 runs (6 to 11 atoms): 4 to 248 s each on 4 vCPUs (AMD EPYC).", "CCSD(T) in a triple-zeta basis, and MP2 in a quadruple-zeta one, in the DFT code, in which at least one calculation stopped for want of memory (11 atoms): 396 s on 16 vCPUs (AMD EPYC).", "CCSD(T) in a triple-zeta basis, and MP2 in a quadruple-zeta one, in the DFT code (11 atoms): 746 s on 32 vCPUs (AMD EPYC).", "CCSD(T) in a triple-zeta basis, and MP2 in a quadruple-zeta one, in the DFT code (6 atoms): 6 s on 4 vCPUs (AMD EPYC).", "PBE0-D3(BJ) single points of the two unrelaxed fragments, in the DFT code (11 atoms): 27 s on 8 vCPUs (AMD EPYC)."]}